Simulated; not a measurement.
{"formula": "AgIn3P2Se2", "space_group": "P-4m2", "property": "band gap's change with temperature", "method": {"name": "the non-adiabatic theory of Allen, Heine and Cardona, with r²SCAN's electrons and harmonic phonons from displaced atoms in a supercell, and a learned potential's thermal expansion", "program": "VASP 6.6.1, with our DFT code for the Born charges, the electronic permittivity and the expansion's effect on the gap; UPET 0.3.1 for the learned potentials; phonopy 4.13.0 to test the phonons; and our own scripts for the force constants, the longest polar waves, Fröhlich's estimate and the expansion", "known_error": "In our tests on tetrahedral group IV, III–V and II–VI semiconductors, 12 slopes near 300 K were typically 12% off measurement, mostly too gentle, and 15 zero-point shifts 40% off (most against the values in Miglio et al., arXiv:2011.12765), mostly too large in size, but other crystals may err far more: in LiH the method missed nearly all of the gap's measured fall from 0 to 300 K."}, "notes": ["Each shift, and each change of the cell, is from the static crystal, whose atoms are at rest. A band edge's shift is positive upward in energy. The edges' wave vectors are the ground state's, and a real or warm crystal may order its valleys otherwise. Excitons, spin–orbit coupling and the phonons' anharmonicity are left out.", "The thermal expansion is by the quasi-harmonic approximation to first order, in the learned potential PET-OMAD, on a structure that the potential relaxed and DFT didn't. Its strains are put on the cell that is given, and DFT gives their effect on the gap.", "Such potentials' expansions are typically 10 to 20% off measurement, and sometimes far more, and they often err on which axis expands more.", "The phonons were calculated in one supercell, of 64 atoms and with one wave vector for its electrons, and interpolated to a mesh of 22×22×8, with a correction for longer polar waves.", "The interpolation has the atoms' dipoles but not their quadrupoles, which overstates the piezoelectric coupling to sound, and can steepen the gap's fall by a few hundredths of a meV/K.", "The vibrations are calculated without rVV10, in the cell that was relaxed with it.", "The real gap of some compounds of Ag widens with warming. If this is such a crystal, even the slope's sign may be wrong. After our tests, and with our DFT code, this method gave PbTe +0.03 meV/K in all and −0.08 at a fixed lattice, against a measured +0.3 to +0.5 (quoted in arXiv:1809.02643).", "Fröhlich's binding, αħω, is what the field of the polar phonons alone would give a carrier at its band edge, and is only for comparison. Its mass is the square of the mean of √m over directions and over the edge's bands, a polar phonon's energy from the edge.", "The gap at 300 K is the ground state's gap plus the shift, so it has that gap's error.", "The remaining notes are on the crystal's structure and ground state.", "r²SCAN+rVV10 puts Cu's and Ag's filled d levels too high, so such a compound's gap is typically 0.6 to 1.1 eV too narrow, and can close."], "caution": "Some of these results are doubtful; see the notes after them.", "values": {"slope_at_300_K_meV_per_K": -0.02, "zero_point_shift_meV": -45, "shift_at_300_K_meV": -30, "change_from_0_to_300_K_meV": 15, "band_gap_at_300_K_in_r²SCAN+rVV10_eV": 0.41, "by_vibrations_at_a_fixed_lattice": {"slope_at_300_K_meV_per_K": 0.04, "zero_point_shift_meV": -32, "shift_at_300_K_meV": -7}, "by_thermal_expansion": {"slope_at_300_K_meV_per_K": -0.06, "zero_point_shift_meV": -13, "shift_at_300_K_meV": -22}, "valence_edge_at_a_fixed_lattice": {"at": "Γ", "slope_at_300_K_meV_per_K": -0.05, "zero_point_shift_meV": 18, "shift_at_300_K_meV": -3}, "conduction_edge_at_a_fixed_lattice": {"at": "Γ", "slope_at_300_K_meV_per_K": -0.01, "zero_point_shift_meV": -14, "shift_at_300_K_meV": -11}, "frohlich_coupling": {"hole": 0.41, "electron": 0.15}, "frohlich_binding_meV": {"hole": 13, "electron": 4}, "frohlich_mass_m_e": {"hole": 0.53, "electron": 0.067}, "mean_electronic_permittivity": 9.1, "mean_static_permittivity": 12.0, "mean_polar_phonon_meV": 31, "mean_phonon_meV": 20, "rms_displacement_along_one_axis_pm": {"P": {"0 K": 5.0, "300 K": 10.2}, "Se": {"0 K": 4.7, "300 K": 13.9}, "Ag": {"0 K": 5.9, "300 K": 21.8}, "In": {"0 K": 4.2, "300 K": 11.1}}, "volume_change_in_a_learned_potential_percent": {"0 K": 0.41, "300 K": 0.75}, "axes_change_at_300_K_in_a_learned_potential_percent": {"a": 0.09, "c": 0.57}}, "structure": {"cell": {"a": 4.175, "c": 12.172}, "sites": [["Ag", "1a", 0, 0, 0], ["In", "1d", 0, 0, 0.5], ["In", "2f", 0.5, 0.5, 0.2597], ["P", "2g", 0, 0.5, 0.3795], ["Se", "2g", 0, 0.5, 0.8686]], "relaxed_in": "r²SCAN+rVV10", "starting_structure": "a calculated one, made by putting other elements into a structure from the Materials Project or the Crystallography Open Database and relaxing it with the learned potential PET-OMat"}, "ground_state": {"method": "r²SCAN+rVV10", "program": "our DFT code", "energy_above_hull_meV_per_atom": 12, "band_gap_eV": 0.44, "magnetic_order": "none"}, "notes_on_the_results": {"notes": ["A second learned potential, PET-MAD, gives its own expansion, likewise of a structure that it relaxed, which moves the gap by −12 meV at 0 K and −19 meV at 300 K, with a slope of −0.048 meV/K.", "Halving that mesh moves the shifts at 0 and 300 K by 8 and 5 meV, and the slope by 0.01 meV/K.", "Ag moves so far that anharmonicity, which is left out, probably matters at 300 K.", "In VASP's runs for the vibrations, the gap between the wave vectors of the ground state's edges is 0.46 eV before any shift."]}, "run_times": {"this_property": ["Our DFT code, r²SCAN single point (8 atoms, 243 k-points): 14 s on 4 vCPUs (AMD EPYC).", "Our DFT code, r²SCAN DFPT permittivity and Born charges with their ground state (8 atoms, 243 k-points, further k-points of its own for the field's response): 40 s on 16 vCPUs (AMD EPYC).", "The learned potential PET-OMAD, relaxation, and quasi-harmonic phonons in supercells (8-atom unit cell): 1.9 min on 4 vCPUs (AMD EPYC).", "Our DFT code, r²SCAN+rVV10 single point, 7 runs (8 atoms, 243 k-points): 11 to 17 s each on 4 vCPUs (AMD EPYC), summing to 99 s.", "Our DFT code, r²SCAN+rVV10 single point with band energies, 7 runs (8 atoms, 128 k-points, bands at 30 k-points): 13 to 17 s each on 4 vCPUs (AMD EPYC), summing to 1.8 min.", "The learned potential PET-MAD, relaxation, and quasi-harmonic phonons in supercells (8-atom unit cell): 2.4 min on 4 vCPUs (AMD EPYC)."]}}